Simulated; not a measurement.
{"formula": "KEuP4O12", "space_group": "P2_1", "property": "effective masses", "method": {"name": "r²SCAN without spin–orbit coupling or phonons, as the bare bands' conductivity masses, averaged over each edge's carriers at 300 K", "program": "The DFT code and BoltzTraP2 26.3.1"}, "notes": ["A carrier's mass is the harmonic mean over directions.", "The distance to the next band is the least at one k-point, among the states within 0.1 eV of the edge.", "A density-of-states mass is that of one band with both spins which would hold as many carriers.", "Spin–orbit coupling on its heavy atoms can change the masses markedly.", "The moments are held in their order, which a real crystal may have lost at 300 K. Another order, even of nearly the same energy, can halve or double a heavy mass.", "Values are capped at 50 mₑ. A heavier mass is only rough, and the interpolation's noise can make it far too light.", "Coordinates of k are in the reciprocal axes of the conventional cell.", "The remaining notes are on the crystal's structure and ground state.", "r²SCAN puts Eu's filled 4f levels too high, which narrows the gap of a compound of divalent Eu or closes it, and its volume can be 5% too small. It also binds trivalent Eu too weakly, by about 0.6 eV for each Eu atom beyond its usual error, in our test against measurement.", "Beside the open 4f shell of trivalent Ce, Eu or Yb, the gap in r²SCAN usually opens at the 4f levels, and was 4 to 8 times too narrow in our tests on five oxides.", "r²SCAN can choose the wrong magnetic order, or give one to a crystal that really has none."], "caution": "Some of these results are doubtful; see the notes after them.", "values": {"electron_mass_mₑ": "over 50", "electron_masses_by_direction_mₑ": {"along b": 28, "at 9° from [10−1]": "over 50", "at 3° from [101]": "over 50"}, "electron_density_of_states_mass_mₑ": 11, "effective_density_of_conduction_states_at_300_K_per_cm3": 9e+20, "conduction_bottom_at": "Γ", "distance_to_the_next_conduction_band_of_its_spin_eV": 0.0, "distance_to_the_conduction_bottom_of_the_other_spin_eV": 3.84, "hole_mass_mₑ": 14, "hole_masses_by_direction_mₑ": {"along [10−1]": 8.1, "along b": 16, "at 6° from [101]": 46}, "hole_density_of_states_mass_mₑ": 10, "effective_density_of_valence_states_at_300_K_per_cm3": 8e+20, "valence_top_at": "zone-boundary point k = (0.5, 0, −0.5)", "distance_to_the_next_valence_band_of_its_spin_eV": 0.0, "distance_to_the_valence_top_of_the_other_spin_eV": 0.04}, "structure": {"cell": {"a": 7.264, "b": 8.415, "c": 7.948, "beta": 91.8}, "sites": [["K", "2a", 0.231, 0.0087, 0.2799], ["Eu", "2a", 0.2645, 0.6928, 0.7556], ["P", "2a", 0.0646, 0.0701, 0.9031], ["P", "2a", 0.1185, 0.441, 0.3988], ["P", "2a", 0.3999, 0.2737, 0.8991], ["P", "2a", 0.5003, 0.0437, 0.6202], ["O", "2a", 0.0313, 0.2867, 0.3525], ["O", "2a", 0.0401, 0.5787, 0.2768], ["O", "2a", 0.0699, 0.6, 0.9626], ["O", "2a", 0.1104, 0.4985, 0.5753], ["O", "2a", 0.1821, 0.9268, 0.9274], ["O", "2a", 0.1876, 0.226, 0.8813], ["O", "2a", 0.3312, 0.9433, 0.613], ["O", "2a", 0.3275, 0.4302, 0.3441], ["O", "2a", 0.4168, 0.434, 0.8232], ["O", "2a", 0.4678, 0.2453, 0.0755], ["O", "2a", 0.468, 0.6457, 0.5297], ["O", "2a", 0.491, 0.6479, 0.2127]], "relaxed_in": "r²SCAN", "starting_structure": "a calculated one from the Materials Project"}, "ground_state": {"method": "r²SCAN", "program": "dft", "energy_above_hull_meV_per_atom": 0, "magnetic_order": "ferromagnetic", "kind_of_order_is_decided_in_this_method": false}, "notes_on_the_results": {"notes": ["Electrons, whose edge lies at Γ: 27.9 mₑ along b, 58 at 9° from [10−1] and 220 at 3° from [101], with a harmonic mean of 52. Their density-of-states mass, that of one band with both spins which would hold as many carriers as all their valleys do, is 10.9 mₑ. At the edge's own wavevector, the next band of its spin lies 0.10 eV higher. Among the states within 0.1 eV of the edge, that vertical distance falls to zero. The other spin's edge lies about 3.84 eV higher.", "The gap of these bands, 0.66 eV, is well under HSE06's, 3.37, so their edges may be other states than the real ones, or have other shapes.", "The remaining notes are on the crystal's structure and ground state.", "Its Eu has a moment of about 6 μB, which marks it as trivalent, or nearly so. The real trivalent ion has no moment in its ground state, since its orbital moment, which is left out here, cancels its spin. r²SCAN also puts its one empty majority-spin 4f level at or just above the Fermi level, which closes any real gap or makes it far too narrow.", "The magnetic order is undecided, since the lowest states are too close to rank with confidence."], "on_the_method": {"known_error": "We have no test on magnets or on bands as narrow as its electrons' and holes', whose masses depend strongly on the functional, and whose real carriers often hop as small polarons."}}, "run_times": {"this_property": ["r²SCAN single point with band energies, 5 runs (36 atoms, 96 k-points, spin-polarised): from 73 s (bands at 25 k-points) to 4.5 min (bands at 320 k-points) on 16 vCPUs (AMD EPYC), summing to 14 min.", "BoltzTraP2, band interpolation and Boltzmann transport (36 atoms, 17 bands, 276 irreducible k-points): 5 s on 4 vCPUs (AMD EPYC).", "Together these used 3.8 vCPU-hours."]}}